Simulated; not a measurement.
{"formula": "CdP2", "space_group": "P4_32_12", "property": "the electronic and static permittivities, Born charges and optical vibrations at Γ", "method": {"name": "the dielectric response, starting from the crystal as relaxed in revPBE+D3", "program": "our DFT code", "run_in": "revPBE+D3", "as_run": ["Our DFT code calculated the response to a field and the vibrations at Γ by perturbation theory in revPBE+D3, for the relaxed crystal."], "by_quantity": ["birefringence: revPBE+D3, of the electrons alone, at long wavelengths; in size", "refractive index: revPBE+D3, of the electrons alone, at long wavelengths"], "in_general": "Perturbation theory gives the electronic permittivity and, except in most magnets, the Born charges. Where it can't take the ground state's functional, another stands in. Harmonic vibrations give the ions' part. Against measurements, r²SCAN's electronic permittivity was typically 5% off (HSE06's 2%), at worst 31% high or 66% low, and the top frequency 3%. Across 120 crystals, r²SCAN's static permittivity was typically 4% off below 20, and 21% above. Our DFT code gives the electrons' response and force constants. A repeat uses VASP. Our own scripts take slopes where runs give only forces or Berry phases, impose symmetry and sum rules, find the modes, and apply Gonze and Lee's formulas."}, "notes": ["Our DFT code calculated the response to a field and the vibrations at Γ by perturbation theory in revPBE+D3, for the relaxed crystal."], "values": {"electronic_permittivity": 9.7, "static_permittivity": 11.3, "refractive_index": 3.114, "birefringence": 0.08, "lowest_optical_vibration_at_Γ_in_cm⁻¹": 37, "highest_vibration_at_Γ_without_the_longitudinal_shift_in_cm⁻¹": 476, "highest_vibration_at_Γ_with_the_longitudinal_shift_in_cm⁻¹": 477}, "structure": {"cell": {"a": 5.231, "c": 19.737}, "sites": [["Cd", "8b", 0.1233, 0.349, 0.2035], ["P", "8b", 0.024, 0.0175, 0.6259], ["P", "8b", 0.1921, 0.7179, 0.4347]], "relaxed_in": "revPBE+D3", "starting_structure": "a calculated one from the Materials Project"}, "notes_on_the_results": {"notes": ["Electronic permittivity ε∞, with the ions held: 9.87 in the plane of a and b and 9.37 along c, with a mean of 9.70. Well below the gap and above the vibrations, the mean gives a refractive index of 3.114, and the birefringence is 0.080, with the lower index for a field along c.", "Born charges in e, as means over directions: Cd +1.72 (principal values +1.34, +1.73 and +2.11), P1 −0.95 (principal values −1.30, −1.25 and −0.31), P2 −0.77 (principal values −1.25, −1.03 and −0.04).", "Static permittivity, with the ions free and the cell held: 11.3 in the plane of a and b and 11.1 along c, with a mean of 11.3. Of the 1.57 that the ions add to the mean, 0.49 comes from the vibration at 185 cm⁻¹ (kinetic energy 63% P and 37% Cd), 0.35 from that at 219 cm⁻¹ (62% P and 38% Cd) and 0.15 from that at 110 cm⁻¹ (80% P and 20% Cd). The polar vibrations' mean frequency, weighted by what each adds and taken over inverse squares, is 152 cm⁻¹. That leaves out those under 68 cm⁻¹, which together add only 0.07.", "Optical vibrations at Γ, without the longitudinal shift, run from 37 to 476 cm⁻¹, and number 69. The lowest one's kinetic energy is 69% Cd and 31% P, and the highest one's 100% P. With the field that a long polar wave brings, the highest frequency in any direction is 477 cm⁻¹."]}, "run_times": {"this_calculation": ["Our DFT code, revPBE+D3 DFPT Γ-point phonons, permittivity and Born charges with their ground state (24 atoms, 32 k-points, 576-point k-mesh for the field's response in a reduced basis): 4.3 min on 16 vCPUs (AMD EPYC)."]}}